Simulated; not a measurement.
{"material": "amorphous Hf₀.₉Mg₀.₁O₁.₉ on Ge", "family": "amorphous insulators on silicon, germanium and other cubic channels", "design": {"channel": "Ge", "host": "Hf", "guest": "Mg", "share": 0.1, "nitrogen": 0}, "what": "one periodic stack of amorphous Hf₀.₉Mg₀.₁O₁.₉ and Ge(001), with two interfaces", "formula": "Hf38Mg4Ge88O96", "method": "A stack is periodic, with two abrupt interfaces on Ge(001), and has no native oxide, interlayer, hydrogen or fixed charge. The insulator has just enough extra anions to take the electrons of the faces' cut bonds. The insulator was melted and quenched between the faces by the learned potential PET-MAD, with every mass set to 25 u, under restraints that keep the channel whole, its back bonds free of anions, the anions apart and the film unpolarised. Then r²SCAN relaxed it for up to about eight steps at one k-point, with the channel's inner planes held, and lined up the two sides by the potentials at their atoms. The insulator's edges are medians over 6 cells of the glass alone, which PET-MAD quenched and r²SCAN relaxed. They are from PBE0 with 1/ε∞ of exact exchange, in one snapshot of PET-MAD's zero-point and 300 K vibrations. The channel's edges are HSE06's at r²SCAN's lattice, with the valence edge raised as spin–orbit coupling raises r²SCAN's. The code is our DFT code, but for the channel's lattice and spin–orbit shift and the glass's ε∞, which are VASP's.", "check_against_measurements": {"summary": "This method failed its check, against internal photoemission from one group on 12 channels and photoemission from seven groups on silicon. Between channels, a change in the insulator's conduction edge over the channel's valence edge was 0.68 eV off (root mean square), where 0.5 was allowed and predicting no change gives 0.70. A change of insulator was 0.69 eV off for electrons, against 0.64, and 0.87 for holes, against 0.92. Without silica, both were about twice as far off as predicting no change. Against internal photoemission, the conduction edges of insulators other than silica lay 0.5 eV too low on silicon, on average, and 0.5 eV too high on germanium. Barriers for holes were 0.7 eV too high on average, and Al₂O₃'s and HfO₂'s on silicon 0.9 to 2.3 eV too high. Nine of the alloy channels weren't compared, SiGe among them. The channel's gap, which the barrier for electrons subtracts, is unchecked, as are the density, the permittivity and the bonds.", "properties": {}}, "caveats": ["The potential feels no long-range field, and it sets where the ions near the interface end up, and so the interface's dipole. Melting eight pairs again in r²SCAN moved their mean barriers by up to 0.7 eV, and the standard errors leave that out.", "A stack has a gap if r²SCAN gives it over 0.3 eV at its one k-point. The others are averaged in, and the mean is unsound if they are the majority.", "By our own rule, a cell is partly crystallised if its cations' strongest Bragg peak is over half a perfect crystal's. Glassy ones have 0.15 to 0.4 of it, and some lie between.", "The hybrid's gaps of these glasses can miss those of real films by about 2 eV either way. Silica's is 9.9 eV against a measured 8.9 (Afanas'ev and Stesmans, 2000)."], "against_photoemission": "This very pair wasn't compared. In the check's HfO₂ on Ge, the insulator's conduction edge over the channel's valence edge is 0.52 eV above one group's measured value, and the barrier for holes is within 0.1 eV of what follows from that group's gap of the insulator. This design may miss by another amount.", "this_stack": {"electron_barrier_ev": 2.602, "hole_barrier_ev": 2.772, "r2scan_gap_at_one_k_point_ev": 0.686}, "mean_of_all_stacks": {"electron_barrier_ev": 2.635, "hole_barrier_ev": 2.74, "percent_with_a_gap": 90.0}, "partly_crystallised": false, "strongest_bragg_peak_of_the_cations": 0.263, "mean_atom_of_the_channel_faces": {"bonds_to_insulator_anions": 2.062, "bonds_to_insulator_cations": 0.0, "bonds_along_the_face": 0.0, "share_with_under_four_bonds": 0.0}, "largest_force_left_ev_angstrom": 0.146, "quench_ps": 13.8, "structure_from_learned_potential": {"lattice_angstrom": [[11.361, 0.0, 0.0], [0.0, 11.361, 0.0], [0.0, 0.0, 30.369]], "sites_fractional": [["Ge", 0.0441, 0.0565, 0.4659], ["Ge", 0.2726, 0.268, 0.4545], ["Ge", 0.0033, 0.5179, 0.4665], ["Ge", 0.2358, 0.7247, 0.4732], ["Ge", 0.5216, 0.0076, 0.4613], ["Ge", 0.7188, 0.2344, 0.461], ["Ge", 0.478, 0.4799, 0.4587], ["Ge", 0.7733, 0.7844, 0.4941], ["Ge", 0.122, 0.3843, 0.4179], ["Ge", 0.3794, 0.1164, 0.4157], ["Ge", 0.1266, 0.8773, 0.4279], ["Ge", 0.3707, 0.6297, 0.4189], ["Ge", 0.6235, 0.3783, 0.4139], ["Ge", 0.879, 0.1311, 0.4205], ["Ge", 0.6493, 0.8666, 0.425], ["Ge", 0.8591, 0.642, 0.4265], ["Ge", 0.0005, 0.2545, 0.3731], ["Ge", 0.246, 0.9927, 0.3747], ["Ge", 0.9974, 0.7513, 0.3779], ["Ge", 0.2496, 0.505, 0.3722], ["Ge", 0.4997, 0.2479, 0.3712], ["Ge", 0.7564, 0.9987, 0.3749], ["Ge", 0.5076, 0.7535, 0.3767], ["Ge", 0.7573, 0.5071, 0.3744], ["Ge", 0.125, 0.125, 0.3273], ["Ge", 0.375, 0.375, 0.3273], ["Ge", 0.125, 0.625, 0.3273], ["Ge", 0.375, 0.875, 0.3273], ["Ge", 0.625, 0.125, 0.3273], ["Ge", 0.875, 0.375, 0.3273], ["Ge", 0.625, 0.625, 0.3273], ["Ge", 0.875, 0.875, 0.3273], ["Ge", 0.0, 0.0, 0.2806], ["Ge", 0.25, 0.25, 0.2806], ["Ge", 0.0, 0.5, 0.2806], ["Ge", 0.25, 0.75, 0.2806], ["Ge", 0.5, 0.0, 0.2806], ["Ge", 0.75, 0.25, 0.2806], ["Ge", 0.5, 0.5, 0.2806], ["Ge", 0.75, 0.75, 0.2806], ["Ge", 0.125, 0.375, 0.2338], ["Ge", 0.375, 0.125, 0.2338], ["Ge", 0.125, 0.875, 0.2338], ["Ge", 0.375, 0.625, 0.2338], ["Ge", 0.625, 0.375, 0.2338], ["Ge", 0.875, 0.125, 0.2338], ["Ge", 0.625, 0.875, 0.2338], ["Ge", 0.875, 0.625, 0.2338], ["Ge", 0.0, 0.25, 0.187], ["Ge", 0.25, 0.0, 0.187], ["Ge", 0.0, 0.75, 0.187], ["Ge", 0.25, 0.5, 0.187], ["Ge", 0.5, 0.25, 0.187], ["Ge", 0.75, 0.0, 0.187], ["Ge", 0.5, 0.75, 0.187], ["Ge", 0.75, 0.5, 0.187], ["Ge", 0.125, 0.125, 0.1403], ["Ge", 0.375, 0.375, 0.1403], ["Ge", 0.125, 0.625, 0.1403], ["Ge", 0.375, 0.875, 0.1403], ["Ge", 0.625, 0.125, 0.1403], ["Ge", 0.875, 0.375, 0.1403], ["Ge", 0.625, 0.625, 0.1403], ["Ge", 0.875, 0.875, 0.1403], ["Ge", 0.9976, 0.0024, 0.0919], ["Ge", 0.2518, 0.2488, 0.092], ["Ge", 0.9979, 0.5003, 0.0908], ["Ge", 0.2525, 0.7502, 0.091], ["Ge", 0.4924, 0.004, 0.0937], ["Ge", 0.75, 0.2555, 0.0889], ["Ge", 0.5023, 0.4948, 0.0905], ["Ge", 0.7504, 0.7499, 0.0938], ["Ge", 0.1268, 0.3709, 0.0451], ["Ge", 0.3751, 0.1272, 0.0429], ["Ge", 0.1256, 0.88, 0.0454], ["Ge", 0.3754, 0.6165, 0.0437], ["Ge", 0.6234, 0.3784, 0.0368], ["Ge", 0.8763, 0.1262, 0.0422], ["Ge", 0.6146, 0.8703, 0.0518], ["Ge", 0.8753, 0.6346, 0.0441], ["Ge", 0.0312, 0.2274, 0.9958], ["Ge", 0.2381, 0.0097, 0.9964], ["Ge", 0.0187, 0.7455, 0.9964], ["Ge", 0.2238, 0.5183, 0.9978], ["Ge", 0.5127, 0.2244, 0.9903], ["Ge", 0.718, 0.0101, 0.0069], ["Ge", 0.5211, 0.7288, 0.0008], ["Ge", 0.7426, 0.531, 0.9937], ["O", 0.8167, 0.4699, 0.9486], ["O", 0.5886, 0.0956, 0.586], ["Hf", 0.6016, 0.733, 0.6706], ["Hf", 0.019, 0.859, 0.883], ["O", 0.7452, 0.3886, 0.8629], ["Hf", 0.6908, 0.0544, 0.7397], ["Hf", 0.0367, 0.7081, 0.6419], ["O", 0.1851, 0.3729, 0.5436], ["O", 0.634, 0.6169, 0.8902], ["Mg", 0.8412, 0.3335, 0.5563], ["Hf", 0.1191, 0.216, 0.5503], ["Hf", 0.6422, 0.7789, 0.9089], ["O", 0.7474, 0.9057, 0.5345], ["Hf", 0.211, 0.5458, 0.5513], ["O", 0.761, 0.2698, 0.6157], ["Hf", 0.9437, 0.9172, 0.556], ["Hf", 0.9802, 0.1059, 0.8076], ["O", 0.402, 0.8731, 0.8169], ["O", 0.029, 0.4453, 0.8721], ["O", 0.7044, 0.9288, 0.7828], ["O", 0.3926, 0.0761, 0.8466], ["O", 0.0282, 0.6717, 0.7056], ["O", 0.196, 0.7805, 0.6339], ["O", 0.5559, 0.0651, 0.6952], ["O", 0.5666, 0.5231, 0.8021], ["O", 0.2804, 0.7158, 0.5286], ["Hf", 0.2306, 0.436, 0.8832], ["O", 0.0715, 0.1336, 0.6707], ["O", 0.7804, 0.7566, 0.6869], ["O", 0.6595, 0.8716, 0.6289], ["Hf", 0.7129, 0.2288, 0.8262], ["Hf", 0.8848, 0.3496, 0.7466], ["O", 0.0177, 0.281, 0.9414], ["O", 0.7245, 0.3485, 0.7743], ["O", 0.5904, 0.1466, 0.4794], ["O", 0.1099, 0.7074, 0.7874], ["O", 0.0231, 0.7765, 0.9399], ["Hf", 0.5563, 0.9757, 0.8289], ["Hf", 0.3649, 0.8593, 0.8991], ["O", 0.2067, 0.542, 0.8258], ["O", 0.7268, 0.2796, 0.5159], ["O", 0.9118, 0.8101, 0.7619], ["O", 0.0758, 0.6126, 0.5817], ["O", 0.6916, 0.0692, 0.8596], ["O", 0.237, 0.2682, 0.8998], ["O", 0.1402, 0.1213, 0.9756], ["Hf", 0.8036, 0.812, 0.8183], ["O", 0.4497, 0.2208, 0.6343], ["O", 0.9275, 0.9487, 0.8307], ["O", 0.4099, 0.9258, 0.587], ["O", 0.9874, 0.019, 0.9104], ["O", 0.5422, 0.5552, 0.5017], ["Hf", 0.3119, 0.4369, 0.773], ["O", 0.0262, 0.2503, 0.7657], ["O", 0.3866, 0.1738, 0.5436], ["O", 0.7668, 0.4783, 0.5766], ["O", 0.1063, 0.9124, 0.5743], ["Hf", 0.4025, 0.2415, 0.8746], ["Hf", 0.8574, 0.6545, 0.7308], ["O", 0.7805, 0.084, 0.6775], ["O", 0.1956, 0.1215, 0.5949], ["O", 0.2743, 0.947, 0.9449], ["O", 0.4474, 0.3799, 0.7413], ["O", 0.5548, 0.289, 0.8457], ["O", 0.9022, 0.3229, 0.6823], ["O", 0.8219, 0.1545, 0.7689], ["Hf", 0.1583, 0.194, 0.7269], ["O", 0.9303, 0.7962, 0.5039], ["O", 0.64, 0.5789, 0.634], ["O", 0.9453, 0.478, 0.5193], ["O", 0.0184, 0.8792, 0.6742], ["O", 0.1585, 0.1719, 0.4835], ["Hf", 0.5865, 0.9026, 0.5696], ["Hf", 0.9082, 0.1771, 0.6423], ["O", 0.3358, 0.5777, 0.5927], ["O", 0.7445, 0.6644, 0.5325], ["O", 0.8898, 0.2103, 0.8519], ["Hf", 0.5513, 0.702, 0.7776], ["O", 0.186, 0.8734, 0.8556], ["O", 0.5309, 0.9219, 0.8929], ["O", 0.5034, 0.9302, 0.509], ["O", 0.9457, 0.504, 0.7727], ["O", 0.6388, 0.3408, 0.6823], ["O", 0.4322, 0.7742, 0.658], ["Hf", 0.3542, 0.7545, 0.6008], ["O", 0.2923, 0.1125, 0.754], ["O", 0.2317, 0.5073, 0.9413], ["O", 0.9079, 0.774, 0.5991], ["O", 0.9147, 0.0169, 0.6106], ["O", 0.6553, 0.6627, 0.9756], ["O", 0.3385, 0.7046, 0.874], ["O", 0.5275, 0.729, 0.5732], ["Hf", 0.8926, 0.6046, 0.5676], ["O", 0.2929, 0.0032, 0.6595], ["O", 0.381, 0.3641, 0.4803], ["Hf", 0.2586, 0.0104, 0.8049], ["Mg", 0.1128, 0.1497, 0.9075], ["O", 0.3062, 0.3299, 0.8225], ["Hf", 0.6112, 0.1839, 0.6515], ["O", 0.7511, 0.9394, 0.9563], ["Hf", 0.6038, 0.4413, 0.7393], ["O", 0.2084, 0.3602, 0.7293], ["O", 0.7961, 0.2062, 0.9314], ["Hf", 0.371, 0.093, 0.6035], ["O", 0.9465, 0.7107, 0.8494], ["Hf", 0.5995, 0.5607, 0.5645], ["Hf", 0.0753, 0.8366, 0.741], ["O", 0.9074, 0.5601, 0.6331], ["Hf", 0.2745, 0.7283, 0.8123], ["O", 0.2513, 0.8645, 0.7574], ["Hf", 0.7656, 0.4434, 0.6468], ["O", 0.7964, 0.8474, 0.8863], ["O", 0.5442, 0.392, 0.5678], ["O", 0.1393, 0.594, 0.4848], ["O", 0.5783, 0.6076, 0.72], ["O", 0.4133, 0.4382, 0.8843], ["Hf", 0.1322, 0.9755, 0.6357], ["O", 0.3791, 0.6306, 0.7746], ["O", 0.4674, 0.2332, 0.9358], ["O", 0.077, 0.0162, 0.7588], ["O", 0.4759, 0.7793, 0.948], ["O", 0.9759, 0.2551, 0.5833], ["O", 0.1109, 0.6226, 0.0042], ["Mg", 0.8231, 0.9023, 0.6511], ["Hf", 0.5477, 0.2336, 0.5448], ["Hf", 0.8119, 0.048, 0.9082], ["O", 0.1348, 0.1061, 0.8395], ["O", 0.5891, 0.1221, 0.7863], ["O", 0.6173, 0.7938, 0.8354], ["Hf", 0.0274, 0.5705, 0.8245], ["O", 0.7853, 0.4963, 0.7119], ["O", 0.6085, 0.1033, 0.9852], ["O", 0.9904, 0.0714, 0.5205], ["Mg", 0.4032, 0.9169, 0.7028], ["Hf", 0.8783, 0.3501, 0.9062], ["O", 0.541, 0.827, 0.7302], ["O", 0.7401, 0.6743, 0.7804], ["Hf", 0.5798, 0.4695, 0.8631]]}, "structure_after_r2scan": {"lattice_angstrom": [[11.361, 0.0, 0.0], [0.0, 11.361, 0.0], [0.0, 0.0, 30.369]], "sites_fractional": [["Ge", 0.0412, 0.0564, 0.4679], ["Ge", 0.2759, 0.2612, 0.4579], ["Ge", 0.0031, 0.5199, 0.4676], ["Ge", 0.2347, 0.7265, 0.475], ["Ge", 0.5176, 0.0065, 0.4627], ["Ge", 0.7141, 0.2343, 0.463], ["Ge", 0.4769, 0.4769, 0.4608], ["Ge", 0.7602, 0.786, 0.498], ["Ge", 0.1255, 0.3831, 0.4218], ["Ge", 0.3778, 0.1129, 0.4163], ["Ge", 0.1246, 0.8773, 0.429], ["Ge", 0.3674, 0.6266, 0.421], ["Ge", 0.624, 0.3787, 0.4151], ["Ge", 0.8785, 0.1333, 0.4222], ["Ge", 0.646, 0.8689, 0.4273], ["Ge", 0.8571, 0.6411, 0.4277], ["Ge", 0.0027, 0.2559, 0.374], ["Ge", 0.2441, 0.9919, 0.3743], ["Ge", 0.9949, 0.7483, 0.3776], ["Ge", 0.2476, 0.5035, 0.3728], ["Ge", 0.499, 0.2478, 0.3719], ["Ge", 0.7568, 0.9982, 0.3757], ["Ge", 0.5067, 0.7506, 0.3775], ["Ge", 0.7584, 0.5067, 0.3739], ["Ge", 0.125, 0.125, 0.3273], ["Ge", 0.375, 0.375, 0.3273], ["Ge", 0.125, 0.625, 0.3273], ["Ge", 0.375, 0.875, 0.3273], ["Ge", 0.625, 0.125, 0.3273], ["Ge", 0.875, 0.375, 0.3273], ["Ge", 0.625, 0.625, 0.3273], ["Ge", 0.875, 0.875, 0.3273], ["Ge", 0.0, 0.0, 0.2806], ["Ge", 0.25, 0.25, 0.2806], ["Ge", 0.0, 0.5, 0.2806], ["Ge", 0.25, 0.75, 0.2806], ["Ge", 0.5, 0.0, 0.2806], ["Ge", 0.75, 0.25, 0.2806], ["Ge", 0.5, 0.5, 0.2806], ["Ge", 0.75, 0.75, 0.2806], ["Ge", 0.125, 0.375, 0.2338], ["Ge", 0.375, 0.125, 0.2338], ["Ge", 0.125, 0.875, 0.2338], ["Ge", 0.375, 0.625, 0.2338], ["Ge", 0.625, 0.375, 0.2338], ["Ge", 0.875, 0.125, 0.2338], ["Ge", 0.625, 0.875, 0.2338], ["Ge", 0.875, 0.625, 0.2338], ["Ge", 0.0, 0.25, 0.187], ["Ge", 0.25, 0.0, 0.187], ["Ge", 0.0, 0.75, 0.187], ["Ge", 0.25, 0.5, 0.187], ["Ge", 0.5, 0.25, 0.187], ["Ge", 0.75, 0.0, 0.187], ["Ge", 0.5, 0.75, 0.187], ["Ge", 0.75, 0.5, 0.187], ["Ge", 0.125, 0.125, 0.1403], ["Ge", 0.375, 0.375, 0.1403], ["Ge", 0.125, 0.625, 0.1403], ["Ge", 0.375, 0.875, 0.1403], ["Ge", 0.625, 0.125, 0.1403], ["Ge", 0.875, 0.375, 0.1403], ["Ge", 0.625, 0.625, 0.1403], ["Ge", 0.875, 0.875, 0.1403], ["Ge", 0.996, 0.0045, 0.0936], ["Ge", 0.249, 0.2499, 0.0935], ["Ge", 0.9971, 0.5016, 0.0922], ["Ge", 0.2512, 0.7504, 0.0921], ["Ge", 0.4929, 0.0042, 0.0944], ["Ge", 0.7485, 0.2559, 0.09], ["Ge", 0.5019, 0.4956, 0.0923], ["Ge", 0.7499, 0.7495, 0.0949], ["Ge", 0.1233, 0.3716, 0.0469], ["Ge", 0.3707, 0.1276, 0.0452], ["Ge", 0.122, 0.8812, 0.0482], ["Ge", 0.3755, 0.6164, 0.0457], ["Ge", 0.6207, 0.3798, 0.0393], ["Ge", 0.8741, 0.1264, 0.0438], ["Ge", 0.6162, 0.8706, 0.0528], ["Ge", 0.8722, 0.6316, 0.0457], ["Ge", 0.0262, 0.2284, 0.9989], ["Ge", 0.2333, 0.0109, 0.0003], ["Ge", 0.0172, 0.7427, 0.0012], ["Ge", 0.2214, 0.5188, 0.0012], ["Ge", 0.5072, 0.2284, 0.995], ["Ge", 0.718, 0.0115, 0.0085], ["Ge", 0.5185, 0.7299, 0.0037], ["Ge", 0.7369, 0.5301, 0.9971], ["O", 0.8097, 0.4664, 0.9524], ["O", 0.5635, 0.111, 0.5861], ["Hf", 0.5927, 0.7335, 0.6716], ["Hf", 0.0065, 0.8558, 0.8882], ["O", 0.7314, 0.3848, 0.8672], ["Hf", 0.6778, 0.0549, 0.7414], ["Hf", 0.0266, 0.7116, 0.6441], ["O", 0.1766, 0.3797, 0.5464], ["O", 0.6218, 0.6159, 0.8939], ["Mg", 0.8288, 0.3355, 0.558], ["Hf", 0.117, 0.2196, 0.5524], ["Hf", 0.6302, 0.78, 0.9104], ["O", 0.7366, 0.908, 0.5379], ["Hf", 0.2005, 0.5528, 0.5536], ["O", 0.7529, 0.2757, 0.6171], ["Hf", 0.9321, 0.9192, 0.5596], ["Hf", 0.966, 0.1053, 0.8094], ["O", 0.3867, 0.875, 0.8242], ["O", 0.0177, 0.4417, 0.8752], ["O", 0.6973, 0.9336, 0.7869], ["O", 0.3806, 0.0785, 0.8513], ["O", 0.0162, 0.6734, 0.7082], ["O", 0.1895, 0.783, 0.6401], ["O", 0.5453, 0.066, 0.6954], ["O", 0.559, 0.5266, 0.8047], ["O", 0.2733, 0.7234, 0.5314], ["Hf", 0.2183, 0.4339, 0.8864], ["O", 0.056, 0.1343, 0.6745], ["O", 0.7682, 0.7592, 0.6907], ["O", 0.6471, 0.8806, 0.6323], ["Hf", 0.6983, 0.2294, 0.8279], ["Hf", 0.8721, 0.3521, 0.7477], ["O", 0.0091, 0.2786, 0.9447], ["O", 0.7125, 0.351, 0.7762], ["O", 0.5855, 0.1455, 0.4803], ["O", 0.0972, 0.7016, 0.7903], ["O", 0.0174, 0.7695, 0.9447], ["Hf", 0.5442, 0.977, 0.8315], ["Hf", 0.3533, 0.861, 0.9012], ["O", 0.1945, 0.5424, 0.8304], ["O", 0.7115, 0.2879, 0.5171], ["O", 0.9031, 0.8103, 0.7667], ["O", 0.0661, 0.6215, 0.5838], ["O", 0.6731, 0.0738, 0.863], ["O", 0.23, 0.2667, 0.9049], ["O", 0.1344, 0.1223, 0.9805], ["Hf", 0.7925, 0.8131, 0.8214], ["O", 0.4307, 0.2225, 0.6429], ["O", 0.9114, 0.9534, 0.8376], ["O", 0.399, 0.9322, 0.5919], ["O", 0.9804, 0.0145, 0.9166], ["O", 0.5208, 0.5552, 0.5066], ["Hf", 0.2993, 0.4387, 0.7773], ["O", 0.0112, 0.2521, 0.7688], ["O", 0.3574, 0.1865, 0.5478], ["O", 0.7582, 0.4843, 0.578], ["O", 0.0916, 0.9079, 0.581], ["Hf", 0.3949, 0.2429, 0.8793], ["Hf", 0.8467, 0.6553, 0.7336], ["O", 0.7661, 0.1029, 0.6812], ["O", 0.1806, 0.1229, 0.5996], ["O", 0.2687, 0.9508, 0.9488], ["O", 0.4362, 0.3817, 0.7469], ["O", 0.5408, 0.2909, 0.847], ["O", 0.8934, 0.3287, 0.6834], ["O", 0.8071, 0.1543, 0.773], ["Hf", 0.1442, 0.196, 0.7301], ["O", 0.9156, 0.7767, 0.5149], ["O", 0.6304, 0.5818, 0.6363], ["O", 0.9395, 0.4867, 0.5204], ["O", 0.0066, 0.8818, 0.6777], ["O", 0.1538, 0.1712, 0.4861], ["Hf", 0.5729, 0.9097, 0.5723], ["Hf", 0.8968, 0.1805, 0.6435], ["O", 0.3245, 0.5837, 0.5957], ["O", 0.7245, 0.6659, 0.5349], ["O", 0.873, 0.2032, 0.857], ["Hf", 0.5407, 0.7029, 0.7794], ["O", 0.1723, 0.8738, 0.8621], ["O", 0.5199, 0.9219, 0.8956], ["O", 0.4909, 0.9395, 0.5124], ["O", 0.9311, 0.5039, 0.7759], ["O", 0.6267, 0.3472, 0.6834], ["O", 0.4249, 0.7799, 0.6608], ["Hf", 0.3419, 0.76, 0.6042], ["O", 0.2734, 0.1174, 0.7603], ["O", 0.2147, 0.5068, 0.9449], ["O", 0.8923, 0.7783, 0.6043], ["O", 0.8958, 0.0189, 0.6131], ["O", 0.6512, 0.6613, 0.9799], ["O", 0.3245, 0.7043, 0.8791], ["O", 0.5184, 0.7354, 0.5771], ["Hf", 0.8829, 0.6133, 0.5673], ["O", 0.2837, 0.0099, 0.664], ["O", 0.4005, 0.3439, 0.4849], ["Hf", 0.2446, 0.013, 0.8105], ["Mg", 0.106, 0.1454, 0.9113], ["O", 0.2937, 0.3339, 0.8277], ["Hf", 0.5987, 0.1922, 0.6517], ["O", 0.7382, 0.9487, 0.9564], ["Hf", 0.5915, 0.4431, 0.7407], ["O", 0.1947, 0.3617, 0.7344], ["O", 0.7887, 0.2025, 0.9368], ["Hf", 0.3591, 0.1019, 0.6069], ["O", 0.9365, 0.7094, 0.8529], ["Hf", 0.5883, 0.5644, 0.5674], ["Hf", 0.0634, 0.8352, 0.7443], ["O", 0.8988, 0.5647, 0.6343], ["Hf", 0.2603, 0.7286, 0.8168], ["O", 0.23, 0.866, 0.7679], ["Hf", 0.7602, 0.4473, 0.648], ["O", 0.7868, 0.8434, 0.89], ["O", 0.5358, 0.3913, 0.572], ["O", 0.1379, 0.5968, 0.487], ["O", 0.5655, 0.6105, 0.7219], ["O", 0.404, 0.4377, 0.8894], ["Hf", 0.1237, 0.979, 0.6404], ["O", 0.3683, 0.6326, 0.7796], ["O", 0.4679, 0.2318, 0.9397], ["O", 0.0581, 0.0166, 0.7618], ["O", 0.4699, 0.7795, 0.9518], ["O", 0.9682, 0.2543, 0.5833], ["O", 0.1243, 0.6349, 0.0132], ["Mg", 0.8153, 0.8949, 0.6515], ["Hf", 0.5211, 0.2463, 0.5402], ["Hf", 0.8066, 0.0514, 0.9073], ["O", 0.1181, 0.1073, 0.8438], ["O", 0.5744, 0.1217, 0.7874], ["O", 0.6055, 0.7947, 0.8379], ["Hf", 0.0147, 0.569, 0.8275], ["O", 0.7744, 0.4996, 0.7139], ["O", 0.6007, 0.1066, 0.9983], ["O", 0.9872, 0.0648, 0.5226], ["Mg", 0.4181, 0.9346, 0.6982], ["Hf", 0.8676, 0.346, 0.9092], ["O", 0.5344, 0.8334, 0.7336], ["O", 0.7294, 0.6765, 0.783], ["Hf", 0.5682, 0.4705, 0.8654]]}, "definitions": "The barrier for holes is the channel's valence edge less the insulator's, and that for electrons is the insulator's conduction edge less the channel's. By our own rule, the glass's valence edge passes over one filled level for every 20 anions, which in oxides usually puts it 0.2 to 0.7 eV under the highest, and with nitrogen can put it further. Its conduction edge passes over up to as many empty levels that are spread over fewer than ten atoms.", "run_times": ["r²SCAN and HSE06 on the channel's crystal in our DFT code (8 atoms): 44 s on 16 vCPUs (Intel Xeon).", "melt, quench and vibrations of the glass with PET-MAD, 6 runs (104 atoms): 1,799 to 2,653 s each on 4 vCPUs (AMD EPYC).", "r²SCAN relaxation of the glass in our DFT code, 6 runs (104 atoms): 200 to 712 s each on 16 vCPUs (AMD EPYC).", "levels of the glass in our DFT code, once with HSE06 and twice with dielectric-dependent PBE0, 6 runs (104 atoms): 451 to 629 s each on 16 vCPUs (AMD EPYC).", "melt and quench of the insulator on the channel with PET-MAD, 10 runs (226 atoms): 525 to 1,452 s each on 16 vCPUs (AMD EPYC, Intel Xeon).", "r²SCAN relaxation of the stack in our DFT code, 10 runs (226 atoms): 323 to 952 s each on 16 vCPUs (Intel Xeon)."]}